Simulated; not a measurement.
{"formula": "TaW", "space_group": "Fd-3m", "property": "a calculation that gave no result", "of": {"calculation": "a search for hops corrected by DFT", "settings": {"ion": "Ta", "by": "interstitial", "directions": 1}}, "method": {"name": "a search for hops corrected by DFT, for the crystal as relaxed in r²SCAN", "program": "UPET 0.3.1, and the DFT code"}, "structure": {"origin_choice": 2, "cell": {"a": 6.449}, "sites": [["Ta", "8a", 0.125, 0.125, 0.125], ["W", "8b", 0.375, 0.375, 0.375]], "relaxed_in": "r²SCAN", "starting_structure": "an ordered model of a disordered alloy, made by putting other elements into a structure from the Materials Project or the Crystallography Open Database and relaxing it with the learned potential PET-OMat"}, "ground_state": {"method": "r²SCAN", "program": "dft", "energy_above_hull_meV_per_atom": 39, "magnetic_order": "none"}, "notes_on_the_results": {"notes": ["No barrier is given for interstitial Ta, since DFT didn't settle the saddle in 10 steps from the learned potential's structure. The search ran in the learned potential PET-MAD, in a supercell of 64 atoms that repeats every 11.2 Å, with the crystal's lattice held. The interstitial is neutral, since the crystal is a metal. As the potential relaxes it in this supercell, without DFT, the interstitial can rest in several forms. Form A is at (0.38, 0.21, 0.26), with 2 W at 2.24 to 2.36 Å and 3 Ta at 2.41 to 2.73 Å. Form B, which is 0.35 eV higher, is a pair of Ta atoms 2.27 Å apart that share one Ta site. Energies are counted from the interstitial's lowest form, and the potential's values, in the same supercell, are in brackets. Those, and the lengths of the hops, come from structures that the potential relaxed and DFT didn't. The interstitial's hops calculated in r²SCAN are one from form A to form A, of 1.43 Å, with its saddle at 0.44 eV (0.04); one from form A to form A, of 1.86 Å, at 1.16 eV (0.05). DFT's steps broke off before they had settled the saddle at 0.44 eV and the saddle at 1.16 eV, so each of those energies is only the last step's, and is no result. The potential's own energies, on structures that it relaxed and DFT didn't, give 0.05 eV in this supercell. DFT has no energy for the saddle that limits the path, and each figure that it has comes from a run that broke down, so it is no result. The potential's own figures are also in doubt, since the top of a hop that may decide the barrier changes from 0.04 to 0.44 eV between supercells of 64 and 256 atoms. Within one search, any second potential only recalculates the energies, with no atom moved, and its figures aren't given here.", "The remaining notes are on the crystal's structure and ground state.", "The crystal lies 39 meV per atom above another structure of this formula, one from OQMD in space group Imma."]}, "run_times": {"this_calculation": ["The learned potential PET-MAD, relaxations and nudged elastic bands for an interstitial's hops (65 atoms, at least 3 paths, minima and saddles relaxed again with 257 atoms): 7.8 min on 16 vCPUs (Intel Xeon).", "The learned potential PET-MAD, finite-difference Hessian to precondition DFT's steps, 3 runs (65 atoms): 57 to 63 s each on 4 vCPUs (AMD EPYC), summing to 3.0 min.", "r²SCAN single point, 26 runs (65 atoms, 4×4×4 k-mesh): 2.6 to 8.4 min each on 16 vCPUs, summing to 89 min.", "Together these used 26 vCPU-hours."]}}